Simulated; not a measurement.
{"formula": "YNiBi", "space_group": "F-43m", "property": "electronic permittivity and Born charges", "method": {"name": "HSE06 perturbation theory, with the ions held, on the structure from r²SCAN", "program": "dft", "known_error": "In our tests of HSE06 on 19 crystals without moments, the electronic permittivity was typically 2% from the measured one, and at worst 35% too low."}, "notes": ["The indices and the reflectance, at normal incidence, hold well below the gap and above the vibrations, and the polarisability is by Clausius and Mossotti's relation.", "The structure's stability wasn't tested in HSE06.", "The remaining notes are on the crystal's structure and ground state.", "The ground state's two gaps alone don't show whether spin–orbit coupling has inverted the bands.", "Without spin–orbit coupling, the gap in r²SCAN of a compound of Pb, Bi or Po can be far wider than the real one, as it is in PbTe and Bi₂Te₃."], "caution": "Some of these results are doubtful; see the notes after them.", "structure": {"cell": {"a": 6.449}, "sites": [["Y", "4a", 0, 0, 0], ["Ni", "4c", 0.25, 0.25, 0.25], ["Bi", "4b", 0.5, 0.5, 0.5]], "relaxed_in": "r²SCAN", "starting_structure": "a calculated one from the Materials Project"}, "values": {"electronic_permittivity": 17.5, "refractive_index": 4.19, "principal_refractive_indices": [4.186, 4.186, 4.186], "birefringence": 0.0, "reflectance_below_the_gap": 0.377, "electronic_polarisability_Å3_per_formula_unit": 13.6, "electronic_permittivity_tensor": [[17.5, 0, 0], [0, 17.5, 0], [0, 0, 17.5]], "born_charges_e": [{"site": "Y", "mean": 2.31}, {"site": "Ni", "mean": -1.84}, {"site": "Bi", "mean": -0.47}]}, "ground_state": {"method": "r²SCAN", "program": "dft", "energy_above_hull_meV_per_atom": 0, "magnetic_order": "none"}, "notes_on_the_results": {"notes": ["Where the gap without exact exchange is narrow or closed, as it is here, HSE06's electronic permittivity can be far off.", "Spin–orbit coupling may invert the bands, and these values, which leave it out, could then be far off."]}, "run_times": {"this_property": ["HSE06 single point (3 atoms, 5×5×5 k-mesh): 6 s on 16 vCPUs (AMD EPYC).", "HSE06 DFPT permittivity and Born charges with their ground state (3 atoms, 5×5×5 k-mesh, 8×8×8 non-uniform k-mesh for the field's response in a reduced basis, 3×3×3 k-mesh for the exact exchange in that response): 1.7 min on 16 vCPUs (AMD EPYC).", "Together these used 29 vCPU-minutes."]}}